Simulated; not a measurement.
{"formula": "SrLa3VO8", "space_group": "Cmcm", "property": "refractive index and optical absorption", "method": {"name": "r²SCAN by independent particles, moved to HSE06's gap, without excitons, local fields, phonons or spin–orbit coupling", "program": "dft", "known_error": "In our tests on 54 crystals with direct gaps over 1.2 eV, it missed the refractive index measured below the gap by 3% on average, while Abbe numbers were about a quarter too high, and absorption near the edge was often only half the measured."}, "notes": ["r²SCAN misplaces the f levels of La, so the transitions from or to them are unreliable.", "The onsets share the error of HSE06's gap. In our tests on 35 oxides of early transition metals to which it gave over 4 eV, HSE06's gap was always wider than the measured one, mostly an edge of absorption, by 1.0 eV on average.", "Coordinates of k are in the reciprocal axes of the conventional cell.", "The remaining notes are on the crystal's structure and ground state.", "In our tests on thirteen oxides of pentavalent V, the gap in r²SCAN was from 13% narrower than the measured one to 30% wider, and more often wider."], "structure": {"cell": {"a": 5.924, "b": 18.389, "c": 7.742}, "sites": [["Sr", "4c", 0, 0.218, 0.25], ["La", "4c", 0, 0.0147, 0.25], ["La", "8f", 0, 0.3978, 0.5156], ["V", "4c", 0, 0.8038, 0.25], ["O", "8e", 0.2565, 0, 0], ["O", "8f", 0, 0.2499, 0.5714], ["O", "8g", 0.2446, 0.8557, 0.25], ["O", "8g", 0.25, 0.617, 0.25]], "relaxed_in": "r²SCAN", "starting_structure": "a guess, made by putting other elements into another crystal's structure, and relaxing or resizing it with learned potentials"}, "values": {"refractive_index_at_long_wavelengths": 1.97, "electronic_permittivity": 3.88, "refractive_index_at_589_nm": 2.01, "refractive_index_at_589_nm_by_polarisation": {"along a": 2.03, "along b": 2.0, "along c": 2.01}, "birefringence_at_long_wavelengths": 0.025, "birefringence_at_589_nm": 0.027, "abbe_number": 32, "onset_of_direct_absorption_at_1_per_μm_eV": 4.35, "onset_above_band_gap_eV": 0.3, "onset_of_direct_absorption_at_10_per_μm_eV": 5.2, "direct_absorption_at_589_nm_per_μm": 0, "efficiency_of_an_ideal_solar_cell_0.5_μm_thick_by_direct_absorption_percent": 0.0}, "ground_state": {"method": "r²SCAN", "program": "dft", "energy_above_hull_meV_per_atom": 0, "magnetic_order": "none"}, "notes_on_the_results": {"notes": ["Every transition is moved up by 1.12 eV, which makes the least direct gap 4.06 eV, as in HSE06. That is also its band gap.", "The transition across r²SCAN's least direct gap, at the zone-boundary point k = (0, 1, 0), is forbidden or nearly so: its Kane energy 2|p|²/m is under 0.01 eV. The first transition at that point whose mean Kane energy is 1 eV or more lies 1.76 eV higher.", "Some polarisation reaches 1 per μm at 4.29 eV, and at 4.41 eV all of them do, a spread of 0.12 eV. By axis, it is first reached at 4.29 eV along a, 4.34 eV along b and 4.41 eV along c.", "Up to 11 eV, the mean ε₂, smoothed by 0.1 eV, has peaks of 5.1 at 7.2 eV, 5.3 at 8.4 eV, 4.9 at 8.9 eV and 5.0 at 10.6 eV."]}, "run_times": {"this_property": ["HSE06 single point with band energies (26 atoms, 36 k-points, bands at 5 k-points): 42 s on 16 vCPUs (AMD EPYC).", "r²SCAN single point with independent-particle optics (26 atoms, 48 k-points, 282 bands, k·p interpolation between the k-points): 2.8 min on 4 vCPUs (AMD EPYC).", "r²SCAN single point with independent-particle optics (26 atoms, 48 k-points, 1 k-point for the optics, 136 empty bands): 55 s on 4 vCPUs (AMD EPYC).", "Together these used 26 vCPU-minutes."]}}